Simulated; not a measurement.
{"formula": "BaIrAl3", "space_group": "Imma", "property": "plasma frequency and Fermi velocity", "method": {"name": "r²SCAN", "program": "The DFT code and BoltzTraP2 26.3.1", "known_error": "In our tests on 28 metals, its plasma frequencies missed the measured ones by 13% in the median and were mostly too high, most of all in the magnets Fe and FeSn, at 1.7 and 2.6 times the measured."}, "notes": ["BoltzTraP2 interpolated the bands from 171 irreducible k-points. The sums over the Fermi surface are at 300 K, without spin–orbit coupling. The plasma frequency is Drude's, unscreened. All electrons are taken to have one mean free path λ, which isn't calculated. Correlations that make electrons heavier are left out."], "structure": {"cell": {"a": 6.353, "b": 9.743, "c": 7.187}, "sites": [["Ba", "4e", 0, 0.25, 0.4029], ["Ir", "4a", 0, 0, 0], ["Al", "4e", 0, 0.25, 0.9157], ["Al", "8g", 0.25, 0.5525, 0.25]], "relaxed_in": "r²SCAN", "starting_structure": "a calculated one from the Open Quantum Materials Database"}, "values": {"plasma_frequency_eV": 1.69, "rms_fermi_velocity_1e5_m_per_s": 3.3, "resistivity_times_mean_free_path_1e-16_ohm_m2": 61.5, "lowest_plasma_frequency_eV": 1.63, "highest_plasma_frequency_eV": 1.78, "resistivity_times_mean_free_path_along_best_axis_1e-16_ohm_m2": 58.6, "resistivity_times_mean_free_path_along_worst_axis_1e-16_ohm_m2": 65.9}, "ground_state": {"method": "r²SCAN", "program": "dft", "energy_above_hull_meV_per_atom": 6, "magnetic_order": "none"}, "notes_on_the_results": {"notes": ["The plasma frequency is 1.78 eV along c, 1.65 along b and 1.63 along a, with a root mean square of 1.69. On their own k-mesh, these sums have 0.22 states per eV and atom at the Fermi level.", "The resistivity times λ is 58.6 × 10⁻¹⁶ Ω m² along a, 60.3 along c and 65.9 along b, with a harmonic mean of 61.5."]}, "run_times": {"this_property": ["r²SCAN single point with band energies, 3 runs (10 atoms, 192 k-points): from 9 s (bands at 72 k-points) to 18 s (bands at 320 k-points) on 16 vCPUs (AMD EPYC), summing to 38 s.", "BoltzTraP2, band interpolation and Boltzmann transport, 2 runs (10 atoms, 4 bands): 2 s (72 irreducible k-points) and 3 s (171 irreducible k-points) on 4 vCPUs (AMD EPYC).", "Together these used 10 vCPU-minutes."]}}